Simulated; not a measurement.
{"formula": "KGaSnSe4", "space_group": "I222", "property": "the gap and the moments in HISS, a hybrid with two range separations", "method": {"name": "a middle-range hybrid, starting from the crystal as relaxed in r²SCAN+rVV10", "program": "dft", "run_in": "HISS", "in_general": "HISS has exact exchange only at middle range (Lucero et al., 2012). Spin–orbit coupling and zero-point motion are left out. Allowing for those, in our tests it usually beat HSE06 in main-group semiconductors above 1.5 eV (tetrahedral ones mostly within 0.3), copper and silver halides, and wide-gap ionic crystals, though there it stays too narrow. Narrower gaps were too wide, and transition-metal oxides' by up to 3 eV. The DFT code gives the levels and the moments, and our own scripts find the band edges among them.", "caveats": ["The authors of HISS fitted its three parameters partly to the band gaps of a small set of solids, and this crystal may have been among them.", "The real crystal is tetragonal, of the TlSe type, with Ga and Sn mixed on one site and half its K sites empty. This is an ordered model of it, in I222."]}, "notes": ["The DFT code calculated the crystal as relaxed in r²SCAN+rVV10, with no atom moved, in HISS, which has exact exchange only at middle range, on PBE: at most 36%, where two electrons are 0.8 Å apart, and none where they meet or are far apart."], "values": {"band_gap_by_HISS_in_eV": 2.96, "excess_of_the_least_direct_gap_over_the_band_gap_by_HISS_in_eV": 0.06}, "structure": {"cell": {"a": 6.434, "b": 8.118, "c": 8.126}, "sites": [["K", "2a", 0, 0, 0], ["Ga", "2c", 0, 0, 0.5], ["Sn", "2d", 0, 0.5, 0], ["Se", "8k", 0.2368, 0.1676, 0.662]], "relaxed_in": "r²SCAN+rVV10", "starting_structure": "a guess, made by ordering the partly filled sites of an entry of the Crystallography Open Database"}, "notes_on_the_results": {"notes": ["Band gap (HISS): 2.96 eV, indirect, from a point near k = (0, 0.28, 0.27) to the zone-boundary point k = (0, 0, 1). The least direct gap is 3.02 eV, at the zone-boundary point k = (0, 0, 1). r²SCAN+rVV10's own gap is 1.98 eV, and direct. Here k is in the reciprocal axes of the conventional cell."]}, "run_times": {"this_calculation": ["HISS single point with band energies (7 atoms, 45 k-points, bands at 8 k-points): 2.5 min on 16 vCPUs (Intel Xeon)."]}}